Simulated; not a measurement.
{"step": "CH3CH2OH* → CH3CH2O* + H*", "covered_by": "acac*, 5 in the cell, or 3.1 a nm²", "abbreviations": {"acac": "acetylacetonate, C5H7O2"}, "face": "Ir(111)", "about": "Part of a network of reactions for the thermal atomic layer deposition of Ir on itself. The slab was cut from the crystal at rev-vdW-DF2's lattice (a = 3.859 Å), and is 11.1 Å thick, with its lowest 67% of atoms held. In rev-vdW-DF2's tests of this slab with Cl, CO and an adatom, a finer k-mesh than the energies' moved an energy of adsorption by up to 0.02 eV (1.0%), a wider cell (where the site was the same) by 0.05 eV (2.3%), and more held layers by 0.06 eV (2.9%), where the percentages are of those energies' mean size.", "method": "Plane-wave PAW DFT in our DFT code. rev-vdW-DF2 made the structures and vibrations, from starts that learned potentials proposed, and r²SCAN+rVV10, optB88-vdW and RPBE are single points on those structures. optB88-vdW is close kin to rev-vdW-DF2, so their agreement shows little. RPBE has no dispersion, so it binds large fragments too weakly, to the slab and to each other. A star marks what is adsorbed. Energies are electronic, with no zero-point energy unless they say so. PET-MAD ran with D3 dispersion. The slab is Ir150, with its lowest 100 atoms held, in a cell of 1.61 nm² by 30 Å, with a dipole correction. Its k-mesh is 2×2 shifted for structures and 3×3 shifted for energies, which are extrapolated from a Gaussian smearing of 0.2 eV. Each energy had a search for lower electronic states. rev-vdW-DF2's also tested for a magnet, and the other methods have spin only where it found one. In a bond or a structure the slab's atoms are marked (s) and the layer's (l), and z is from the slab's highest atom under the layer alone. Atoms count as bonded within 1.22 times the sum of their covalent radii plus 0.1 Å, and hollows of different stacking aren't told apart. Wavenumbers are with the slab held still, so by the reduced mass the stretch of a bond to one of its atoms is too low, by up to about half where that atom is much the lighter. The layer is held still too, so the stretch of a heavy atom's bond to one of its light atoms can be several times too low. The layer's copies are spectators, and whatever the equation names is added to them. Every structure has that same count, which stay whole on the slab but are arranged anew, and its energy is taken against the layer alone, as its own search arranged it, which needn't be the lowest way. What is added can squeeze the spectators into the rest of a small cell, which can cost more than on a wide face at this coverage. Only a metal atom that is added, bare or in a complex, may bond to spectators, and not if one of its ligands is their like. Any other bond to one counts as another species, and so as another step. Whether such a layer would form, or last at a process's temperature, isn't tested here. Each reactant and product is at its lowest found, in a cell of its own with the whole layer.", "the_layer_alone_in_rev-vdW-DF2": {"copies_by_their_bonds": {"C to 1 Ir; O to 1 Ir (×2)": 3, "C to 1 Ir (×2); O to 1 Ir (×2)": 2}}, "search": "The learned potential PET-MAD began 18 scans and 40 guesses with the bonds half made, tried tops in 80 further arrangements of the spectators, and refined the lowest. DFT tried 3 of its lowest paths, and a lower one may exist. Moves between sites, of the spectators too, are taken to be faster than the step.", "known_errors": ["Against 15 barriers of small molecules on Ru, Rh, Ir and NiAl, derived from measurements (three are those of functionals that match molecular beams, one of them RPBE), the mean absolute error was 0.41 eV (46% of the mean size) in rev-vdW-DF2, 0.50 (55%) in r²SCAN+rVV10, 0.35 (39%) in optB88-vdW and 0.16 (18%) in RPBE. On average rev-vdW-DF2 put the 7 from the gas 0.56 eV (77%) too low, the 5 splittings on the surface 0.29 eV (31%) too low and the 3 recombinations 0.28 eV (22%) too high. In rev-vdW-DF2, 29 differences between them of over 0.2 eV (0.87 on average) were 58% off, and 86% had the right sign. So rev-vdW-DF2 missed our pass mark (0.2 eV and 25%, with differences under 50% off and 85% right in sign). RPBE met it. Trends between faces are barely tested. No measured case had a halogen, a precursor or a large ligand, or was on Mo or a silicide.", "That check is of clean faces. Among spectators only two values were checked, water's binding among O on Ru and CO's barrier to burning among O on Rh (with 0.44 of a layer, against the measured 0.5), and the mean absolute error was 0.18 eV (20% of the mean size) in rev-vdW-DF2, 0.33 (37%) in r²SCAN+rVV10, 0.18 (21%) in optB88-vdW and 0.27 (30%) in RPBE. These are too few for a pass.", "A lower arrangement may exist. A fragment that is no step's reactant has seldom had such a start.", "Of 161 random states and tops on covered faces, a search twice as long from another seed found one lower by over 0.1 eV for 29 (18%), by 1.12 eV at most, and only a higher one for 25. It found one for 1 of the 2 that had none.", "In 14 random cases with no spin in the narrower cells, VASP's r²SCAN+rVV10 gave the saddles' heights over their two ends within 0.008 eV of this program's on average (1.0% of their mean size), and 0.04 eV at worst."], "outcome": "The top is a saddle that was converged on DFT's forces, with a negative curvature along its mode. DFT relaxations from its two sides gave the structures before and after it. Those could stop at 0.05 eV/Å, so either may be a shelf and no true minimum.", "top_above_the_reactants_eV": {"covered": {"rev-vdW-DF2": 0.72, "r²SCAN+rVV10": 0.8, "optB88-vdW": 0.8, "RPBE": 0.83, "range": "0.11 eV, 14% of their mean size (0.08 eV without RPBE)"}, "clean": {"rev-vdW-DF2": 0.71, "r²SCAN+rVV10": 0.77, "optB88-vdW": 0.75, "RPBE": 0.74}}, "top_above_the_free_molecule_eV": {"covered": {"r²SCAN+rVV10": 0.08, "optB88-vdW": 0.32, "RPBE": 1.98, "signs": "agree"}, "clean": {"rev-vdW-DF2": -0.08, "r²SCAN+rVV10": -0.23, "optB88-vdW": -0.08, "RPBE": 0.78}}, "top_above_the_products_eV": {"covered": {"rev-vdW-DF2": 0.23, "r²SCAN+rVV10": 0.33, "optB88-vdW": 0.32, "RPBE": 0.28, "range": "0.10 eV, 34% of their mean size (0.10 eV without RPBE)"}, "clean": {"rev-vdW-DF2": 0.61, "r²SCAN+rVV10": 0.75, "optB88-vdW": 0.64, "RPBE": 0.44}}, "reaction_energy_eV": {"covered": {"rev-vdW-DF2": 0.49, "r²SCAN+rVV10": 0.47, "optB88-vdW": 0.47, "RPBE": 0.55, "range": "0.08 eV, 16% of their mean size (0.02 eV without RPBE)", "signs": "agree"}, "clean": {"rev-vdW-DF2": 0.1, "r²SCAN+rVV10": 0.02, "optB88-vdW": 0.11, "RPBE": 0.3}}, "rise_of_the_top_from_the_clean_face_eV": {"r²SCAN+rVV10": 0.3, "optB88-vdW": 0.4, "RPBE": 1.2, "signs": "agree"}, "rates": {"about": "By transition-state theory, at kT/h over the highest in free energy of the top and the two sides, with no tunnelling, diffusion or count of equivalent paths. Where two fragments meet, a constant is per site, and is to be multiplied by both coverages. The adsorbate's atoms vibrate harmonically on a rigid slab, with imaginary modes and those under 50 cm⁻¹ raised to that, which understates the entropy of what is loosely bound. They leave out the layer's own vibrations and the entropy of its arrangements.", "°C": [200, 300, 400], "forward": {"rev-vdW-DF2_zero_point_change_to_the_top_eV": -0.23, "rev-vdW-DF2_prefactor_over_the_top_at_300_°C_per_s": "8.4e+12", "log10_rate_constant_per_s": {"rev-vdW-DF2": [7.7, 8.6, 9.3], "r²SCAN+rVV10": [6.7, 7.8, 8.7], "optB88-vdW": [6.8, 7.9, 8.7], "RPBE": [6.4, 7.6, 8.5], "range": [1.3, 1.0, 0.8], "range_without_RPBE": [1.0, 0.8, 0.6]}}, "backward": {"rev-vdW-DF2_zero_point_change_to_the_top_eV": -0.07, "rev-vdW-DF2_prefactor_over_the_top_at_300_°C_per_s": "8.7e+12", "log10_rate_constant_per_s": {"rev-vdW-DF2": [11.2, 11.5, 11.8], "r²SCAN+rVV10": [10.1, 10.6, 11.0], "optB88-vdW": [10.2, 10.7, 11.1], "RPBE": [10.6, 11.1, 11.4], "range": [1.1, 0.9, 0.8], "range_without_RPBE": [1.1, 0.9, 0.8]}}, "from_the_gas": {"about": "Of an ideal gas that is trapped at every collision, and then either leaves or takes this step, on 15 sites a nm². It assumes a free way to where the path begins, which may be a ready hole in the layer, so the real chance may be orders of magnitude lower.", "collisions_per_site_and_s_at_10_Pa": [12000.0, 11000.0, 10000.0], "log10_chance_per_collision_if_the_way_in_is_free": {"rev-vdW-DF2": [-6.0, -5.7, -5.5], "r²SCAN+rVV10": [-4.4, -4.4, -4.3], "optB88-vdW": [-6.9, -6.5, -6.1], "RPBE": [-24.5, -21.0, -18.5], "range": [20.1, 16.6, 14.2], "range_without_RPBE": [2.5, 2.1, 1.8]}}}, "in_rev-vdW-DF2": {"apart": {"CH3CH2OH*": "O to 1 Ir", "CH3CH2O*": "O to 1 Ir", "H*": "H to 1 Ir"}, "along_the_path": {"before": {"eV_against_the_top_on_the_structures_mesh": -0.6, "parting_O8–H9_Å": 0.99, "bonded": "no bond to the slab"}, "top": {"eV_against_the_top_on_the_structures_mesh": 0.0, "parting_O8–H9_Å": 1.37, "bonded": "O to 1 Ir; H to 1 Ir"}, "after": {"eV_against_the_top_on_the_structures_mesh": -0.54, "parting_O8–H9_Å": 2.6, "bonded": "O to 1 Ir; H to 1 Ir"}}, "at_the_top": {"bonds_to_the_slab_Å": {"O8–Ir(s)": [2.21], "H9–Ir(s)": [1.8]}, "own_bonds_Å": {"C1–H2": 1.1, "C1–H3": 1.1, "C1–H4": 1.1, "C1–C5": 1.52, "C5–H6": 1.11, "C5–H7": 1.12, "C5–O8": 1.42}, "bader_charge_e": -0.24, "bader_charges_e": {"C1": 0.02, "H2": 0.01, "H3": -0.02, "H4": -0.01, "C5": 0.49, "H6": -0.01, "H7": 0.01, "O8": -0.96, "H9": 0.23}, "work_function_eV": {"the_layer_alone": 3.55, "with_it": 3.37}, "wavenumbers_cm-1": "1091i 96 127 200 206 231 256 306 489 785 838 885 1002 1056 1071 1127 1242 1317 1341 1398 1427 1446 2683 2863 2932 2991 3028", "to_the_nearest_spectators_Å": ["H6–H(l) 2.13", "H7–H(l) 2.29", "H6–C(l) 2.68"], "structure_Å": "C1 0.00 0.00 4.16; H2 0.81 -0.72 4.34; H3 0.27 0.95 4.64; H4 -0.91 -0.39 4.64; C5 -0.24 0.19 2.67; H6 -1.09 0.88 2.48; H7 -0.54 -0.77 2.19; O8 0.92 0.70 2.03; H9 1.54 -0.34 1.37; Ir(s) 0.72 1.19 -0.11; Ir(s) 2.08 -1.16 -0.14; H(l) -0.31 2.86 2.47; H(l) 0.18 -2.76 3.06; C(l) -3.30 1.41 3.89"}}, "notes": ["Some of the clean face's values are from a cell of another width.", "In RPBE the reactant lies above the free molecule at this structure, so barriers and rates from that state mean little there."], "doubts": ["The barrier to getting through the layer from the gas has no estimate here, and may be what limits this step."], "run_times": ["a search for a fragment's layers with the learned potential PET-MAD (276 atoms): 7,503 s on 16 vCPUs (AMD EPYC).", "anneals by molecular dynamics, and relaxations with a learned potential, and not DFT (220 atoms): 168 s on one shared H100.", "relaxations with a learned potential, and not DFT (220 atoms): 5 s on one shared H100.", "rev-vdW-DF2 relaxation of a slab in our DFT code, 5 runs (220 atoms): 433 to 1,259 s each on 16 vCPUs (AMD EPYC).", "a run of our DFT code that needed more memory (220 atoms): 724 s on 32 vCPUs (AMD EPYC).", "rev-vdW-DF2 single point on a slab in our DFT code, with a search for lower electronic states (220 atoms): 925 s on 60 vCPUs (Intel Xeon).", "a search for a fragment's poses with the learned potential PET-MAD (159 atoms): 1,469 s on 16 vCPUs (Intel Xeon).", "a search for a step's saddles with the learned potential PET-MAD, 2 runs (159 to 229 atoms): 1,182 to 2,716 s each on 16 vCPUs (AMD EPYC).", "a search for a fragment's poses among spectators with the learned potential PET-MAD (229 atoms): 1,598 s on 16 vCPUs (Intel Xeon).", "rev-vdW-DF2 search for a saddle and its ends in our DFT code, with the learned potential PET-MAD choosing the steps (229 atoms): 3,932 s on 16 vCPUs (Intel Xeon).", "rev-vdW-DF2 single point on a slab in our DFT code, with a search for lower electronic states, 3 runs (220 to 229 atoms): 823 to 3,268 s each on 32 vCPUs (AMD EPYC, Intel Xeon).", "r²SCAN+rVV10 single point on a slab in our DFT code, with a search for lower electronic states, 3 runs (220 to 229 atoms): 464 to 532 s each on 32 vCPUs (AMD EPYC).", "optB88-vdW single point on a slab in our DFT code, with a search for lower electronic states, 3 runs (220 to 229 atoms): 129 to 193 s each on 32 vCPUs (AMD EPYC, Intel Xeon).", "RPBE single point on a slab in our DFT code, with a search for lower electronic states, 3 runs (220 to 229 atoms): 111 to 142 s each on 32 vCPUs (AMD EPYC).", "rev-vdW-DF2 single point on a slab in our DFT code, with a search for lower electronic states, 2 runs (220 atoms): 162 to 176 s each on 16 vCPUs (AMD EPYC).", "rev-vdW-DF2 force constants of an adsorbate by finite differences in our DFT code, 2 runs (229 atoms): 1,651 to 2,693 s each on 16 vCPUs (AMD EPYC, Intel Xeon)."]}